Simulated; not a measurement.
{"formula": "TiS3", "space_group": "Pmmn", "property": "the electronic and static permittivities, Born charges and optical vibrations at Γ", "method": {"name": "the dielectric response, starting from the crystal as relaxed in RPBE", "program": "our DFT code", "run_in": "RPBE", "as_run": ["Our DFT code calculated the response to a field and the vibrations at Γ by perturbation theory in RPBE, for the relaxed crystal. The k-mesh may be coarse for the vibrations. It wasn't refined further, since a small error in their forces would change the static permittivity by under 4%."], "by_quantity": ["birefringence: RPBE, of the electrons alone, at long wavelengths; in size", "refractive index: RPBE, of the electrons alone, at long wavelengths"], "in_general": "Perturbation theory gives the electronic permittivity and, except in most magnets, the Born charges. Where it can't take the ground state's functional, another stands in. Harmonic vibrations give the ions' part. Against measurements, r²SCAN's electronic permittivity was typically 5% off (HSE06's 2%), at worst 31% high or 66% low, and the top frequency 3%. Across 120 crystals, r²SCAN's static permittivity was typically 4% off below 20, and 21% above. Our DFT code gives the electrons' response and force constants. A repeat uses VASP. Our own scripts take slopes where runs give only forces or Berry phases, impose symmetry and sum rules, find the modes, and apply Gonze and Lee's formulas.", "caveats": ["In our tests r²SCAN's ε∞ was 7% above measurement in GaAs, but 29% in Cu₂O, whose band edge has d states."]}, "notes": ["Our DFT code calculated the response to a field and the vibrations at Γ by perturbation theory in RPBE, for the relaxed crystal. The k-mesh may be coarse for the vibrations. It wasn't refined further, since a small error in their forces would change the static permittivity by under 4%."], "caution": "Some of these results are doubtful; see the notes after them.", "values": {"electronic_permittivity": 7.78, "static_permittivity": 12.0, "refractive_index": 2.789, "birefringence": 1.579, "lowest_optical_vibration_at_Γ_in_cm⁻¹": 68, "highest_vibration_at_Γ_without_the_longitudinal_shift_in_cm⁻¹": 552, "highest_vibration_at_Γ_with_the_longitudinal_shift_in_cm⁻¹": 552}, "structure": {"origin_choice": 2, "cell": {"a": 3.453, "b": 5.145, "c": 10.614}, "sites": [["Ti", "2a", 0.25, 0.25, 0.1263], ["S", "2b", 0.25, 0.75, 0.0412], ["S", "4e", 0.25, 0.5505, 0.7307]], "relaxed_in": "RPBE", "starting_structure": "a measured one from the Crystallography Open Database"}, "notes_on_the_results": {"notes": ["Electronic permittivity ε∞, with the ions held: 11.61 along a, 8.37 along b and 3.34 along c, with a mean of 7.78. Well below the gap and above the vibrations, the mean gives a refractive index of 2.789, and the birefringence is 1.579. Light that passes straight through the layers has indices of 2.893 and 3.408, which differ by 0.515. In RPBE, whose gaps are usually too narrow, the least direct gap is only 0.30 eV, so the index and the figures that follow from it may be too large. In our tests r²SCAN's ε∞ was 7% above measurement in GaAs, but 29% in Cu₂O, whose band edge has d states.", "Born charges in e, as means over directions: Ti +2.98 (principal values +0.78, +2.20 and +5.96), S1 −1.71 (principal values −2.89, −1.81 and −0.42), S2 −0.64 (principal values −1.54, −0.52 and +0.15).", "Static permittivity, with the ions free and the cell held: 21.9 along a, 10.5 along b and 3.43 along c, with a mean of 12.0. For a field straight across the layers it is 3.43. Of the 4.18 that the ions add to the mean, 3.36 comes from the vibration at 243 cm⁻¹ (kinetic energy 66% Ti and 34% S) and 0.43 from that at 175 cm⁻¹ (96% S). The polar vibrations' mean frequency, weighted by what each adds and taken over inverse squares, is 234 cm⁻¹. That leaves out those under 175 cm⁻¹, which together add only 0.04.", "Optical vibrations at Γ, without the longitudinal shift, run from 68 to 552 cm⁻¹, and number 21. The lowest one's kinetic energy is 83% S and 17% Ti, and the highest one's 98% S. With the field that a long polar wave brings, the highest frequency in any direction is 552 cm⁻¹."], "on_the_method": {"caveats": ["In RPBE, whose gaps are usually too narrow, the least direct gap is only 0.30 eV, so the index and the figures that follow from it may be too large.", "Its layers, chains or molecules are all but unbound in this functional, so its volume probably depends on where the relaxation stopped."]}}, "run_times": {"this_calculation": ["Our DFT code, RPBE DFPT Γ-point phonons, permittivity and Born charges with their ground state (8 atoms, 192 k-points, 192-point k-mesh for the density and further k-points of its own for the field's response): 82 s on 16 vCPUs (Intel Xeon)."]}}